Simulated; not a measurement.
{"formula": "Sc3Pt4Al", "space_group": "P4/mmm", "property": "Bader charges", "method": {"name": "r²SCAN, with Bader's analysis of the density", "program": "our DFT code", "known_error": "In our tests on over 100 crystals, our DFT code's and VASP's mean charges of an element differed by 0.01 e in the median, and by about 0.3 e at most, in perchlorates, where our DFT code's match a calculation with all the electrons."}, "notes": ["Sites are numbered by element in the order of the structure's list, and are given only where an element's atoms differ by 0.05 e or more.", "A Bader charge is not an oxidation state: in a salt it's usually smaller, and in an alloy it also counts how the atoms share the space.", "Our own script averages the atoms' charges, and gives any maximum of the density on a bond between two like atoms of a non-metal or metalloid to those atoms.", "Electrons between the atoms, as in an electride, count as an atom's unless the density has a maximum there.", "The values leave out spin–orbit coupling."], "values": {"mean_charges_e": {"Sc": 1.68, "Pt": -1.76, "Al": 2.0}, "charges_of_unlike_sites_e": {"Pt1": -1.65, "Pt2": -1.87}, "mean_basin_volumes_Å3": {"Sc": 10.0, "Pt": 24.8, "Al": 5.9}}, "structure": {"cell": {"a": 3.209, "c": 13.107}, "sites": [["Sc", "1a", 0, 0, 0], ["Sc", "2g", 0, 0, 0.2602], ["Pt", "2h", 0.5, 0.5, 0.1325], ["Pt", "2h", 0.5, 0.5, 0.3904], ["Al", "1b", 0, 0, 0.5]], "relaxed_in": "r²SCAN", "starting_structure": "a calculated one from the Alexandria database"}, "ground_state": {"method": "r²SCAN", "program": "our DFT code", "energy_above_hull_meV_per_atom": 60, "magnetic_order": "none"}, "run_times": {"this_property": ["Our DFT code, r²SCAN single point with Bader charges (8 atoms, 676 k-points): 19 s on 4 vCPUs (AMD EPYC)."]}}